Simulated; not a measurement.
{"formula": "Zr5Sn3B", "space_group": "P6_3/mcm", "property": "Mössbauer parameters", "of": {"nucleus": "119Sn"}, "method": {"name": "r²SCAN", "program": "dft", "known_error": "In our tests its isomer shifts missed 27 measured ones by 0.12 mm/s on average, and its splittings were typically a quarter off, and too large for tin(II)."}, "notes": ["The parameters are for atoms at rest. Velocities are for the γ ray of 23.87 keV. The splitting has the sign of eQVzz, for the excited level's tabulated quadrupole moment Q of −132 mb (Stone, IAEA, INDC(NDS)-0833, 2021).", "The isomer shift is against CaSnO₃ or SnO₂, from the density at the nucleus by a straight line that is fitted to the measured shifts of 27 sites. How well it ranks similar crystals hasn't been tested.", "Spin–orbit coupling is left out, which can move the gradients at and beside Sn. In our tests it moved some heavy elements' by next to nothing, and Bi's in Bi₂Se₃ by over half."], "values": {"sites": {"Sn": {"isomer_shift_mm_per_s": 1.73, "quadrupole_splitting_mm_per_s": 1.23, "Vzz_1e21_V_per_m2": -13.6, "asymmetry": 0.76, "Vzz_axis": "at right angles to c"}}}, "structure": {"cell": {"a": 8.552, "c": 5.829}, "sites": [["Zr", "4d", "1/3", "2/3", 0], ["Zr", "6g", 0.2295, 0, 0.25], ["Sn", "6g", 0.6013, 0, 0.25], ["B", "2b", 0, 0, 0]], "relaxed_in": "r²SCAN", "starting_structure": "a calculated one from the Materials Project"}, "ground_state": {"method": "r²SCAN", "program": "dft", "energy_above_hull_meV_per_atom": 0, "magnetic_order": "none"}, "notes_on_the_results": {"notes": ["By Löwdin's projections, Sn's valence shell holds 1.33 s and 3.13 p electrons, of which the p orbital along the axis of Vzz holds 1.13 electrons, and the two across it 1.00 each on average. These counts move charge from anions to cations, so they compare only between sites with like neighbours, and to about 0.03 electron. In our tests an imbalance of under 0.2 electron followed the gradient poorly. In a few test crystals an s electron was worth about +3.6 mm/s of shift, and a p electron −0.4."]}, "run_times": {"this_property": ["r²SCAN single point with electric field gradients, 2 runs (18 atoms): 10 s (324 k-points) and 16 s (704 k-points) on 16 vCPUs (AMD EPYC).", "r²SCAN single point (18 atoms, 324 k-points): 15 s on 16 vCPUs (AMD EPYC).", "Together these used 11 vCPU-minutes."]}}